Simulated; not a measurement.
{"formula": "IrPt3Sb8", "space_group": "R-3", "property": "Mössbauer parameters", "of": {"nucleus": "193Ir"}, "method": {"name": "r²SCAN", "program": "dft", "known_error": "These runs use's own PAW data, which differ from the ground state's."}, "notes": ["Spin–orbit coupling is left out, which can move the gradients at and beside Ir, Pt and Sb. In our tests it moved some heavy elements' by next to nothing, and Bi's in Bi₂Se₃ by over half."], "structure": {"cell": {"a": 9.166, "c": 11.264}, "sites": [["Ir", "3a", 0, 0, 0], ["Pt", "9e", 0.5, 0, 0], ["Sb", "6c", 0, 0, 0.3753], ["Sb", "18f", 0.0006, 0.2463, 0.8763]], "relaxed_in": "r²SCAN", "starting_structure": "a guess, made by putting other elements into another crystal's structure, and relaxing or resizing it with learned potentials"}, "values": {"sites": {"Ir": {"isomer_shift_mm_per_s": -0.35, "quadrupole_splitting_mm_per_s": -0.96, "Vzz_1e21_V_per_m2": -6.2, "asymmetry": 0, "Vzz_axis": "along c"}}}, "ground_state": {"method": "r²SCAN", "program": "dft", "energy_above_hull_meV_per_atom": 20, "magnetic_order": "none"}, "notes_on_the_results": {"notes": ["The parameters are for atoms at rest. Velocities are for the γ ray of 73 keV. The splitting has the sign of eQVzz, for the ground level's tabulated quadrupole moment Q of +751 mb (Stone, IAEA, INDC(NDS)-0833, 2021).", "By Löwdin's projections in the DFT code, Ir's d orbitals hold 8.19 electrons, and dxy + dx²−y² − (dxz + dyz)/2 − dz² is −0.12, with z along the axis of Vzz. These counts move charge from anions to cations, so they compare only between sites with like neighbours, and to about 0.03 electron. A positive imbalance makes Vzz more positive, but uneven p orbitals, which aren't counted, often outweigh it.", "The isomer shift is against Ir metal, from the density at the nucleus by a straight line that is fitted to the measured shifts of 7 sites. So few sites make the known error itself unsure, and five of them are complex ions, which we calculated in salts of our own choice."]}, "run_times": {"this_property": ["r²SCAN single point with electric field gradients (12 atoms, 686 k-points): 77 s on 4 vCPUs (Intel Xeon).", "r²SCAN single point with electric field gradients on a coarser k-mesh as a check (12 atoms, 432 k-points): 77 s on 4 vCPUs (Intel Xeon).", "r²SCAN single point (12 atoms, 432 k-points): 17 s on 16 vCPUs (AMD EPYC).", "Together these used 15 vCPU-minutes."]}}